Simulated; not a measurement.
{"property": "hyperfine couplings of a paramagnetic defect, as ESR and ENDOR would see them", "host": "α-Al₂O₃", "formula": "Al2O3", "defect": "C on a site of O next to Zr on a site of Al", "symbol": "C_O–Zr_Al", "charge": 0, "spin_S": "1/2", "method": "Every coupling is calculated by DFT, and not measured, in the plane-wave PAW program VASP 6.6.1 (a patched build), with the tensors as in Szász, Hornos, Marsman and Gali (Phys. Rev. B 88, 075202). Each is under its method's name: the screened hybrid HSE06; DD-PBE0, an unscreened hybrid with a share of 1/ε∞ = 0.322 of exact exchange (with ε∞ from r²SCAN in our DFT code); the meta-GGA r²SCAN; or the GGA PBEsol. With less exact exchange a trapped carrier tends to spread further. The cell has 190 sites, on r²SCAN's lattice from our DFT code, with the Γ point alone, a cutoff of 400 eV and the PAW files Al_GW, C, O and Zr_sv_GW. The starting structure and the spin came from an earlier search over sites, shapes and spins, in r²SCAN and HSE06 in our DFT code. HSE06 relaxed it at that spin, aiming at forces under 0.05 eV/Å. Each method was then made self-consistent at that one structure and spin, from HSE06's orbitals. The contact term includes VASP's perturbative term for the core's polarisation at C and O, which VASP finds with a GGA's potential in every method. It leaves out the frozen core's polarisation at Al and Zr. The calculation is scalar-relativistic, with no spin–orbit coupling, and so has no g shift and no orbital term. It has no vibrations either. Nuclear spins, moments and abundances are from EasySpin's table, after Stone (IAEA INDC(NDS)-0658 and 0650).", "lab_check": "For nuclei other than transition-metal guests' own, the method passed its check against 73 measured couplings of 45 centres: HSE06's median error in a coupling's size was 7%, with 65 within 30%. DD-PBE0's was 7%, r²SCAN's 10% and PBEsol's 19%. HSE06's median error in 16 measured quadrupole couplings' sizes was 8%, and 58 of 71 centres had the point group of their source's model. Signs weren't checked, and many of the measured values were read from abstracts or from others' tables. Another 8 measured centres have no finished calculation.", "known_error": "In tests in HSE06 on a few centres, the largest coupling of the atom with the most spin changed by up to 7% in a cell twice as large (5 centres, in SiC, AlN, Si₃N₄ and HfO₂), by up to 3% with a higher cutoff and finer grids (9 centres), and by under 1% when relaxed further (10). In the first two of those tests, weaker couplings changed by up to 11% and 6%. All of those were at the Γ point. For five more centres in smaller cells of InGaZnO₄, In₂O₃ and ZnO, three of them at a mean-value point, the higher cutoff and finer grids changed none by over 4%. In narrower gaps the spin reaches further, and the errors are larger: for Se⁺ in Si, in PBEsol, 512 sites on a mesh changed the nearest Si's coupling by about 20%, and a weaker one by over a factor of two. Each PAW file was tested on a few small radicals or free ions, against all-electron X2C in PySCF in the same functional, with the coupling's operator by our own code. Each isotope below has VASP's error in a for the worst test with s-like spin, and for the worst with pure p or d spin, whose a comes from polarisation alone, where there was such a test. Those errors are percentages of the all-electron HSE06 value, and a positive one lies on the side away from zero. With p or d spin, much of r²SCAN's and PBEsol's difference from HSE06 in a is this error in the core's treatment, so b and the atoms' spins compare the functionals more fairly. The field gradients weren't tested in that way. Quadrupole couplings of B, Zn, Ga, Ge and In may be somewhat off. Searching 61 defects again, with three times the random moves, found a lower state at 7 of their 183 stable charges (4%).", "definitions": "Couplings are for H = S·A·I, with the state's whole spin S, and include the sign of the isotope's magnetic moment. The isotropic part a is the contact term. The axial part b is half of the dipolar principal value of largest size, so an axial tensor has a + 2b along its axis and a − b across it. At g = 2, 28.0 MHz splits a line by 1 mT. Vzz is the electric field gradient's principal value of largest size, and η is |Vxx − Vyy|/|Vzz|. In the methods other than HSE06, b and Vzz are from the principal values whose axes lie nearest to HSE06's. An atom's spin is the net spin, in electrons, of all the space that is nearer to it than to any other atom, so a vacancy's is shared among its neighbours. The parts by angular momentum are those within its PAW sphere, which misses much of a diffuse orbital and can take in some of a neighbour's. Places are in Å from the defect's middle. They and the axes are in the Cartesian frame of the primitive cell below. A small v is a vacancy.", "notes": ["The quadrupole coupling of Al may be somewhat too small, through its PAW file.", "A small a of Zr is rough, and wasn't used in finding the point group. The couplings were calculated with VASP's fine grid doubled. "], "structure_in_HSE06": {"in_words": "One C lies on a 4-fold site of O, with 3 Al at 1.92 to 2.01 Å and 1 Zr at 2.04 Å. One Zr lies on a 6-fold site of Al, with 5 O at 2.00 to 2.18 Å and 1 C at 2.04 Å. Those two atoms are 2.04 Å apart.", "atoms_as_element_x_y_z_spin": ["C -0.34 -0.63 0.73 0.73", "Zr 0.34 0.63 -0.73 0.08", "Al -2.11 -0.65 1.48 0.00", "Al 0.37 -2.16 -0.24 0.01", "O 1.20 -0.91 -1.67 0.00", "Al 0.28 0.77 2.02 0.01", "O -1.47 0.86 -1.59 0.01", "O 1.35 2.24 -1.57 0.03", "O 1.94 0.84 0.66 0.00", "O -0.46 2.10 0.67 0.01"]}, "spin_on_all_atoms_by_element": {"HSE06": {"Al": 0.03, "C": 0.73, "O": 0.16, "Zr": 0.08}, "DD-PBE0": {"Al": 0.02, "C": 0.74, "O": 0.15, "Zr": 0.08}, "r²SCAN": {"Al": 0.02, "C": 0.73, "O": 0.17, "Zr": 0.08}, "PBEsol": {"Al": 0.03, "C": 0.69, "O": 0.2, "Zr": 0.08}}, "isotopes": {"⁹¹Zr": {"I": "5/2", "γ/2π_MHz/T": -3.975, "Q_barn": -0.176, "natural_abundance_percent": 11.22, "tests_on_radicals": {"with pure d spin": {"all_electron_a_in_HSE06_MHz": 241, "VASP's_error_percent": {"HSE06": 16, "r²SCAN": 58}}, "with s-like spin": {"all_electron_a_in_HSE06_MHz": -255, "VASP's_error_percent": {"HSE06": -12, "r²SCAN": -9, "PBEsol": -10}}, "VASP's_error_in_b_in_HSE06_percent": 0}}, "¹³C": {"I": "1/2", "γ/2π_MHz/T": 10.708, "natural_abundance_percent": 1.07, "tests_on_radicals": {"with s-like spin": {"all_electron_a_in_HSE06_MHz": 288, "VASP's_error_percent": {"HSE06": 1, "r²SCAN": 9, "PBEsol": 5}}, "with pure p spin": {"all_electron_a_in_HSE06_MHz": 83.2, "VASP's_error_percent": {"HSE06": 5, "r²SCAN": 40, "PBEsol": 19}}, "VASP's_error_in_b_in_HSE06_percent": 3}}, "²⁷Al": {"I": "5/2", "γ/2π_MHz/T": 11.103, "Q_barn": 0.1466, "natural_abundance_percent": 100.0, "tests_on_radicals": {"with s-like spin": {"all_electron_a_in_HSE06_MHz": 640, "VASP's_error_percent": {"HSE06": -1, "r²SCAN": -5, "PBEsol": 0}}, "with pure p spin": {"all_electron_a_in_HSE06_MHz": -118, "VASP's_error_percent": {"HSE06": 4, "r²SCAN": 11, "PBEsol": -4}}, "VASP's_error_in_b_in_HSE06_percent": 0}}, "¹⁷O": {"I": "5/2", "γ/2π_MHz/T": -5.774, "Q_barn": -0.0256, "natural_abundance_percent": 0.038, "tests_on_radicals": {"with s-like spin": {"all_electron_a_in_HSE06_MHz": -275, "VASP's_error_percent": {"HSE06": 3, "r²SCAN": 15, "PBEsol": 6}}, "with pure p spin": {"all_electron_a_in_HSE06_MHz": -58.8, "VASP's_error_percent": {"HSE06": 5, "r²SCAN": 69, "PBEsol": 19}}, "VASP's_error_in_b_in_HSE06_percent": 2}}}, "about_the_shells": "No symmetry was imposed on the runs. The approximate point group has those of the crystal's operations that keep the nearby atoms within 0.07 Å (0.2 Å in a flexible network, if its bonds match), and the main spins and their couplings within 15%, in HSE06 or on a mesh if one was run. Spins and tensors are averaged over it, since the supercell and its k-point often have less symmetry than the defect. Where they split like nuclei by more than that, the group found is too low. A shell is the nuclei of one element that lie about as far from the defect's middle and whose principal values match within about 5% of the largest, by symmetry or by chance. Its values are their mean, and its place, neighbours and axis are those of one of them. Only the defect's own atoms, those with the most spin and the most strongly coupled are given, and none that lies nearly as close to the defect's image in the next cell. The values are for one frozen structure, whose spin can be gathered on fewer atoms than ESR finds. A real centre that hops or tunnels between like distortions shows their average, and one on another of the host's sites may differ.", "approximate_point_group": "C1", "shells": [{"nucleus": "⁹¹Zr", "count": 1, "role": "the defect's own", "place_Å": "0.34 0.63 -0.73", "from_the_nearest_atom_with_the_most_spin_Å": 2.04, "neighbours": "5 O at 2.00 to 2.18 Å and 1 C at 2.04 Å", "spin_on_each_atom": {"HSE06": 0.081, "DD-PBE0": 0.081, "r²SCAN": 0.08, "PBEsol": 0.081}, "spin_in_its_sphere_in_HSE06": {"s": 0.029, "p": 0.014, "d": 0.048, "f": 0.003}, "isotropic_a_MHz": {"HSE06": -181, "DD-PBE0": -182, "r²SCAN": -176, "PBEsol": -174}, "axial_b_MHz": {"HSE06": -24.0, "DD-PBE0": -23.7, "r²SCAN": -24.8, "PBEsol": -25.8}, "principal_values_in_HSE06_MHz": [-229, -158, -156], "axis_of_b_in_HSE06": "0.53 0.66 -0.54", "quadrupole_coupling_eQVzz/h_MHz": {"HSE06": 19.6, "DD-PBE0": 19.9, "r²SCAN": 19.4, "PBEsol": 18.6}, "η_in_HSE06": 0.67}, {"nucleus": "¹³C", "count": 1, "role": "the defect's own and the one with the most spin in HSE06", "place_Å": "-0.34 -0.63 0.73", "neighbours": "3 Al at 1.92 to 2.01 Å and 1 Zr at 2.04 Å", "spin_on_each_atom": {"HSE06": 0.734, "DD-PBE0": 0.743, "r²SCAN": 0.733, "PBEsol": 0.69}, "spin_in_its_sphere_in_HSE06": {"s": 0.02, "p": 0.371}, "isotropic_a_MHz": {"HSE06": 52.3, "DD-PBE0": 54.1, "r²SCAN": 104, "PBEsol": 49.2}, "core's_part_of_a_in_HSE06_MHz": -74.0, "axial_b_MHz": {"HSE06": 65.0, "DD-PBE0": 65.2, "r²SCAN": 66.4, "PBEsol": 61.4}, "principal_values_in_HSE06_MHz": [182, -13.3, -12.1], "axis_of_b_in_HSE06": "0.30 -0.51 0.81"}, {"nucleus": "²⁷Al", "count": 1, "place_Å": "-2.11 -0.65 1.48", "from_the_nearest_atom_with_the_most_spin_Å": 1.92, "neighbours": "5 O at 1.87 to 2.05 Å and 1 C at 1.92 Å", "spin_on_each_atom": {"HSE06": 0.004, "DD-PBE0": 0.004, "r²SCAN": 0.002, "PBEsol": 0.006}, "spin_in_its_sphere_in_HSE06": {"s": -0.004, "p": -0.004, "d": 0.003}, "isotropic_a_MHz": {"HSE06": -35.3, "DD-PBE0": -36.6, "r²SCAN": -37.3, "PBEsol": -30.2}, "axial_b_MHz": {"HSE06": 0.54, "DD-PBE0": 0.53, "r²SCAN": 0.57, "PBEsol": 0.79}, "principal_values_in_HSE06_MHz": [-36.3, -35.4, -34.2], "axis_of_b_in_HSE06": "0.85 -0.36 0.38", "quadrupole_coupling_eQVzz/h_MHz": {"HSE06": -12.7, "DD-PBE0": -12.9, "r²SCAN": -12.4, "PBEsol": -12.0}, "η_in_HSE06": 0.22}, {"nucleus": "¹⁷O", "count": 1, "place_Å": "1.27 -0.62 2.80", "from_the_nearest_atom_with_the_most_spin_Å": 2.63, "neighbours": "4 Al at 1.86 to 1.97 Å", "spin_on_each_atom": {"HSE06": 0.034, "DD-PBE0": 0.034, "r²SCAN": 0.035, "PBEsol": 0.037}, "spin_in_its_sphere_in_HSE06": {"s": 0.003, "p": 0.024}, "isotropic_a_MHz": {"HSE06": -23.1, "DD-PBE0": -23.9, "r²SCAN": -24.5, "PBEsol": -19.7}, "core's_part_of_a_in_HSE06_MHz": 3.78, "axial_b_MHz": {"HSE06": -5.24, "DD-PBE0": -5.17, "r²SCAN": -5.54, "PBEsol": -5.6}, "principal_values_in_HSE06_MHz": [-33.6, -17.9, -17.8], "axis_of_b_in_HSE06": "0.64 0.11 0.76", "quadrupole_coupling_eQVzz/h_MHz": {"HSE06": 2.16, "DD-PBE0": 2.17, "r²SCAN": 2.05, "PBEsol": 2.01}, "η_in_HSE06": 0.4}, {"nucleus": "²⁷Al", "count": 1, "place_Å": "0.37 -2.16 -0.24", "from_the_nearest_atom_with_the_most_spin_Å": 1.94, "neighbours": "5 O at 1.83 to 2.07 Å and 1 C at 1.94 Å", "spin_on_each_atom": {"HSE06": 0.009, "DD-PBE0": 0.008, "r²SCAN": 0.005, "PBEsol": 0.009}, "spin_in_its_sphere_in_HSE06": {"s": -0.003, "p": -0.001, "d": 0.004}, "isotropic_a_MHz": {"HSE06": -27.3, "DD-PBE0": -27.9, "r²SCAN": -31.4, "PBEsol": -24.7}, "axial_b_MHz": {"HSE06": 2.31, "DD-PBE0": 2.39, "r²SCAN": 2.07, "PBEsol": 2.01}, "principal_values_in_HSE06_MHz": [-29.8, -29.4, -22.6], "axis_of_b_in_HSE06": "-0.20 0.32 0.93", "quadrupole_coupling_eQVzz/h_MHz": {"HSE06": -11.8, "DD-PBE0": -12.0, "r²SCAN": -11.6, "PBEsol": -11.2}, "η_in_HSE06": 0.4}, {"nucleus": "¹⁷O", "count": 1, "place_Å": "1.35 2.24 -1.57", "from_the_nearest_atom_with_the_most_spin_Å": 4.05, "neighbours": "3 Al at 1.84 to 1.98 Å and 1 Zr at 2.08 Å", "spin_on_each_atom": {"HSE06": 0.026, "DD-PBE0": 0.024, "r²SCAN": 0.03, "PBEsol": 0.035}, "spin_in_its_sphere_in_HSE06": {"s": 0.002, "p": 0.022}, "isotropic_a_MHz": {"HSE06": -17.3, "DD-PBE0": -17.4, "r²SCAN": -19.1, "PBEsol": -17.1}, "core's_part_of_a_in_HSE06_MHz": 3.71, "axial_b_MHz": {"HSE06": -4.88, "DD-PBE0": -4.61, "r²SCAN": -5.57, "PBEsol": -6.14}, "principal_values_in_HSE06_MHz": [-27.1, -12.5, -12.4], "axis_of_b_in_HSE06": "0.42 0.89 -0.20", "quadrupole_coupling_eQVzz/h_MHz": {"HSE06": 2.35, "DD-PBE0": 2.36, "r²SCAN": 2.27, "PBEsol": 2.17}, "η_in_HSE06": 0.77}, {"nucleus": "¹⁷O", "count": 1, "place_Å": "-1.35 -1.92 2.83", "from_the_nearest_atom_with_the_most_spin_Å": 2.66, "neighbours": "4 Al at 1.85 to 2.01 Å", "spin_on_each_atom": {"HSE06": 0.033, "DD-PBE0": 0.032, "r²SCAN": 0.036, "PBEsol": 0.043}, "spin_in_its_sphere_in_HSE06": {"s": 0.002, "p": 0.025}, "isotropic_a_MHz": {"HSE06": -14.8, "DD-PBE0": -15.1, "r²SCAN": -16.7, "PBEsol": -13.5}, "core's_part_of_a_in_HSE06_MHz": 4.23, "axial_b_MHz": {"HSE06": -5.58, "DD-PBE0": -5.34, "r²SCAN": -6.19, "PBEsol": -6.89}, "principal_values_in_HSE06_MHz": [-25.9, -9.19, -9.18], "axis_of_b_in_HSE06": "-0.48 -0.45 0.75", "quadrupole_coupling_eQVzz/h_MHz": {"HSE06": 2.75, "DD-PBE0": 2.79, "r²SCAN": 2.6, "PBEsol": 2.41}, "η_in_HSE06": 0.44}, {"nucleus": "²⁷Al", "count": 1, "place_Å": "2.72 -0.63 4.11", "from_the_nearest_atom_with_the_most_spin_Å": 4.56, "neighbours": "6 O at 1.85 to 1.98 Å", "spin_on_each_atom": {"HSE06": 0.003, "DD-PBE0": 0.003, "r²SCAN": 0.003, "PBEsol": 0.003}, "spin_in_its_sphere_in_HSE06": {"s": 0.001, "p": 0.001, "d": 0.001}, "isotropic_a_MHz": {"HSE06": 6.76, "DD-PBE0": 6.43, "r²SCAN": 7.51, "PBEsol": 8.43}, "axial_b_MHz": {"HSE06": 0.83, "DD-PBE0": 0.81, "r²SCAN": 0.87, "PBEsol": 0.92}, "principal_values_in_HSE06_MHz": [8.42, 5.95, 5.92], "axis_of_b_in_HSE06": "0.74 -0.02 0.68", "quadrupole_coupling_eQVzz/h_MHz": {"HSE06": 2.17, "DD-PBE0": 2.2, "r²SCAN": 2.05, "PBEsol": 2.05}, "η_in_HSE06": 0.45}], "agreement_between_methods": {"about": "Each is against HSE06. The overlap is 1 − Σ|s − s′|/Σ(|s| + |s′|) over all atoms, and is 1 where their spins are the same. The counts and the mean are over the shells above that have a principal value of 5 MHz or more in HSE06, and the mean is of the changes' sizes, in the principal value whose axis lies nearest to that of HSE06's largest.", "DD-PBE0": {"overlap_of_the_atoms'_spins": 0.99, "shells_with_the_same_sign_of_a": "8 of 8", "same_strongest_shell": true, "mean_change_in_the_largest_principal_value_percent": 2}, "r²SCAN": {"overlap_of_the_atoms'_spins": 0.99, "shells_with_the_same_sign_of_a": "8 of 8", "same_strongest_shell": false, "mean_change_in_the_largest_principal_value_percent": 11}, "PBEsol": {"overlap_of_the_atoms'_spins": 0.96, "shells_with_the_same_sign_of_a": "8 of 8", "same_strongest_shell": true, "mean_change_in_the_largest_principal_value_percent": 9}}, "host_crystal": {"space_group": "R-3c", "primitive_cell_Å": ["-4.7596 0.0000 0.0000", "2.3798 -4.1219 0.0000", "-2.3798 1.3740 4.3321"], "supercell_matrix": [[-2, -3, -1], [0, 2, -1], [3, 0, -1]], "nearest_image_Å": 12.7}, "run_times": ["a rough start in PBEsol or PBEsol+U, an HSE06 relaxation, and the couplings in HSE06 and then in the three other methods, in VASP (190 atoms): 4,019 s on 16 vCPUs (Intel Xeon)."]}